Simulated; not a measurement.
{"formula": "Ba2PrNbO6", "space_group": "P2_1/c", "property": "orbital make-up of the electronic states", "method": {"name": "r²SCAN, with Löwdin's projections of the states", "program": "our DFT code", "known_error": "In our tests on 61 crystals, our DFT code and VASP agreed within 0.05 eV on a centre and 1 point on a share nine times in ten, but another choice of orbitals often changes a share by 10 to 60% of itself, and typically moves a centre by 0.1 eV, or by 0.3 for an early metal's d and 0.7 for a metal's p."}, "notes": ["Our DFT code projects the states on free atoms' orbitals, made orthogonal by Löwdin's method, and our own script averages over energy, so counts and shares are approximate.", "A shell's centre is the mean energy of the middle 80% of its filled states, over all its element's atoms, and its marks are the means around their 10% and 90% points. Its count includes its share of the bonds, so a formally empty shell has one too.", "What a shell has below the lowest energy that is counted, as in the 2s bands of N, O and F, is left out, so its count can be short.", "Energies are from the valence-band top, and states are counted down to −12 eV, or −17 for Ba 5p. A shell may have gaps between its marks, so its centre is a mean and needn't be a level. Weight in a distant band can pull a mark far out, and the centre too.", "The shares of the highest filled and the lowest empty state are means over any states that are degenerate with them. Those within 0.3 eV can differ, since a flatter band nearby can outweigh that state.", "The rest of the states lies in shells that aren't named, such as most elements' outer s, or in no orbital, as between the atoms. Most metals' empty p shells aren't projected on, so their neighbours' counts and shares take in part of that weight.", "The empty d shell of Ba is projected on for the shares, and not for the counts.", "The d shells of Ba and Pr are wide enough to take in part of the neighbours' states, so their weight in the filled states can be too high.", "These states are calculated without spin–orbit coupling, which would split Ba 5p.", "The remaining notes are on the crystal's structure and ground state.", "Pr is calculated as trivalent, with its 4f electrons held in the core, so their moment and levels are left out. Its PAW file is pslibrary's, regenerated with an added f projector that was set by agreement with VASP.", "Pr's filled 4f level can really lie above the anions' bands, and narrow the gap greatly.", "The gap in r²SCAN is usually too narrow, unless a real 4f level lies inside it."], "values": {"filled_shells": {"Ba 5p": {"electrons_per_atom": 5.9, "centre_eV": -10.67, "lower_mark_eV": -10.9, "upper_mark_eV": -10.1}, "Pr 5d": {"electrons_per_atom": 1.4, "centre_eV": -2.15, "lower_mark_eV": -5.3, "upper_mark_eV": -0.8}, "Nb 4d": {"electrons_per_atom": 2.5, "centre_eV": -2.99, "lower_mark_eV": -3.6, "upper_mark_eV": -2.5}, "O 2p": {"electrons_per_atom": 5.0, "centre_eV": -1.47, "lower_mark_eV": -3.2, "upper_mark_eV": -0.3}}, "shares_within_0.3_eV_of_the_valence_band_top_percent": {"O 2p": 94, "Ba 5d": 2, "the rest": 3}, "shares_within_0.3_eV_of_the_conduction_band_bottom_percent": {"Nb 4d": 57, "Pr 5d": 26, "Ba 5d": 8, "O 2p": 7, "the rest": 3}, "shares_of_the_highest_filled_state_percent": {"O 2p": 94, "Ba 5d": 3, "the rest": 3}, "shares_of_the_lowest_empty_state_percent": {"Nb 4d": 60, "Pr 5d": 27, "Ba 5d": 8, "O 2p": 2, "the rest": 3}}, "structure": {"cell": {"a": 6.144, "b": 6.085, "c": 10.512, "beta": 125.21}, "sites": [["Ba", "4e", 0.2579, 0.0051, 0.7517], ["Pr", "2a", 0, 0, 0], ["Nb", "2d", 0.5, 0, 0.5], ["O", "4e", 0.2033, 0.0033, 0.2726], ["O", "4e", 0.3048, 0.7247, 0.0377], ["O", "4e", 0.3182, 0.2619, 0.0379]], "relaxed_in": "r²SCAN", "starting_structure": "a calculated one from the Materials Project"}, "ground_state": {"method": "r²SCAN", "program": "our DFT code", "energy_above_hull_meV_per_atom": 0, "magnetic_order_without_4f_moments": "none"}, "notes_on_the_results": {"notes": ["The highest energy at which Ba 5p holds most of the states is −10.46 eV, and the next band begins 6.65 eV above that."]}, "run_times": {"this_property": ["Our DFT code, r²SCAN single point with density of states, 2 runs (20 atoms, 48 k-points, 567-point k-mesh for the density of states): 40 to 45 s each on 16 vCPUs (AMD EPYC).", "Of these, the runs added for the analysis of the shells (methods run: r²SCAN) used 12 vCPU-minutes.", "Of these, the runs added for the analysis of the band edges (methods run: r²SCAN) used 11 vCPU-minutes.", "A calculation may also rest on runs that weren't added for it."]}}